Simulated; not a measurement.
{"formula": "Co3IrSe8", "space_group": "C2/m", "property": "orbital make-up of the electronic states", "method": {"name": "r²SCAN+rVV10, with Löwdin's projections of the states", "program": "our DFT code", "known_error": "In our tests on 61 crystals, our DFT code and VASP agreed within 0.05 eV on a centre and 1 point on a share nine times in ten, but another choice of orbitals often changes a share by 10 to 60% of itself, and typically moves a centre by 0.1 eV, or by 0.3 for an early metal's d and 0.7 for a metal's p."}, "notes": ["Our DFT code projects the states on free atoms' orbitals, made orthogonal by Löwdin's method, and our own script averages over energy, so counts and shares are approximate.", "A shell's centre is the mean energy of the middle 80% of its filled states, over all its element's atoms, and its marks are the means around their 10% and 90% points. Its count includes its share of the bonds, so a formally empty shell has one too.", "Energies are from the Fermi level, and states are counted down to −12 eV, or −17 for Se 4p. A shell may have gaps between its marks, so its centre is a mean and needn't be a level. Weight in a distant band can pull a mark far out, and the centre too.", "Densities of states are of both spins, and are converged to about 5%, except beside narrow peaks and in dips. Those at the Fermi level are averaged over about 0.1 eV, so beside a steep edge they take in its tail.", "The rest of the states lies in shells that aren't named, such as most elements' outer s, or in no orbital, as between the atoms. Most metals' empty p shells aren't projected on, so their neighbours' counts and shares take in part of that weight.", "These states are calculated without spin–orbit coupling, which would split Ir 5d and Se 4p."], "values": {"filled_shells": {"Co 3d": {"electrons_per_atom": 7.7, "centre_eV": -1.63, "lower_mark_eV": -3.8, "upper_mark_eV": -0.5}, "Ir 5d": {"electrons_per_atom": 7.6, "centre_eV": -2.98, "lower_mark_eV": -5.5, "upper_mark_eV": -0.7}, "Se 4p": {"electrons_per_atom": 4.3, "centre_eV": -3.49, "lower_mark_eV": -5.9, "upper_mark_eV": -0.8}}, "states_at_the_fermi_level_per_eV_per_atom": 0.65, "mean_states_per_eV_per_atom_in_ranges_from_the_fermi_level": {"−1.5 to 0 eV": 1.27, "−0.3 to 0 eV": 0.7, "0 to 0.3 eV": 0.53, "0 to 1.5 eV": 0.31}, "shares_at_the_fermi_level_percent": {"Se 4p": 61, "Co 3d": 25, "Ir 5d": 11, "the rest": 3}, "states_at_the_fermi_level_per_eV_per_atom_of_its_element": {"Co 3d": 0.64, "Ir 5d": 0.83, "Se 4p": 0.6}}, "structure": {"cell": {"a": 10.288, "b": 7.029, "c": 7.972, "beta": 130.39}, "sites": [["Co", "2a", 0, 0, 0], ["Co", "4f", 0.25, 0.25, 0.5], ["Ir", "2b", 0, 0.5, 0], ["Se", "4i", 0.0471, 0, 0.3329], ["Se", "4i", 0.4511, 0, 0.6553], ["Se", "8j", 0.2116, 0.2414, 0.1727]], "relaxed_in": "r²SCAN+rVV10", "starting_structure": "a calculated one from the Alexandria database"}, "ground_state": {"method": "r²SCAN+rVV10", "program": "our DFT code", "energy_above_hull_meV_per_atom": 75, "magnetic_order": "none"}, "notes_on_the_results": {"notes": ["Within 1.5 eV of the Fermi level the density of states, per eV and atom and averaged over about 0.1 eV, is highest (2.33) at −1.10 eV. It stays above half of that from −1.33 to −0.53 eV. Within 1.5 eV of the Fermi level it is lowest (0.093) at +1.05 eV."]}, "run_times": {"this_property": ["Our DFT code, r²SCAN+rVV10 single point with density of states (12 atoms, 7×7×7 k-mesh, 13×13×13 k-mesh for the density of states): 49 s on 16 vCPUs (AMD EPYC)."]}}